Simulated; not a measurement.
{"material": "amorphous SiO₂/largely crystalline HfO₂ with an oxide layer of 50% Ca and 50% Dy", "family": "dipole layers between amorphous silica and largely crystalline hafnia", "design": {"dopant": "Ca", "codopant": "Dy", "share": 50}, "added_cations_1e14_per_cm2": {"Ca": 3.63, "Dy": 3.63}, "method": "Learned potentials made this structure. NEP89 quenched the two films, and PET-MAD relaxed them, and then, with every mass set to 25 u, melted the middle of the stack at 5000 K, held it at 3200 K for 4.5 ps, cooled it to 1400 K in 9 ps and then to 100 K, and relaxed it. r²SCAN in our DFT code at 500 eV (PAW, Γ point, dipole correction) then relaxed it for up to 12 steps, towards 0.12 eV/Å. Atoms tagged 0 stayed where the potentials put them, and those tagged 2 moved as one body. The undoped stacks' and crystalline oxides' values were calculated beforehand in our DFT code, with the same PAW files. A threshold shift is the vacuum step of a blank, which is the same stack with a layer of HfO₂, less this stack's. The learned potential is poor for open 4f shells, so it melted Y in place of Dy, and only the DFT relaxation tells the two apart. There Dy is trivalent, with its 4f electrons held in the core, so their levels are left out of the gap.", "check_against_measurements": "This method missed its check: for six elements, differences between mean shifts were 0.32 V off, where 0.25 was allowed and predicting no change gives 0.44. That supports a large change's direction, and not its size. The other quantities are unchecked. No measured shift was compared for Ca. Measured with Dy alone, in other stacks: about −0.25 V from a 1 nm cap, of which an unknown share reached the interface (Van Elshocht et al., Journal of Vacuum Science and Technology B 27, 209, 2009).", "limits": "There is no silicon channel, gate metal or fixed charge, and the layer was put at the interface by hand. The potentials have no explicit long-range electrostatics. PET-MAD's energies favour large dipoles more than r²SCAN's do, so it probably exaggerates differences between layers. The slab's free faces can set its gap. The melt's height is fixed by an assumed volume for each oxide, which the added thickness mostly repeats.", "note": "This is one small glass. Its step scatters from glass to glass by 0.6 to 1.2 V, depending on the layer, so only the mean of many is a prediction. A state's shares are as our DFT code divides it among the atoms, and another division would give other shares.", "caution": "Some of these results are doubtful; see the notes after them.", "zero_of_the_shifts": "The blank only adds HfO₂ to HfO₂, which should shift nothing, yet its vacuum step lies 0.26 ± 0.05 V from that of the stack with no layer, for an unknown cause. So the zero of these shifts is unsure by about that much, and those from the blank were mostly more negative than the measured ones.", "threshold_shift_of_all_cells_V": {"mean": -0.68, "standard_error": 0.082, "cells": 128, "mean_from_the_stack_with_no_layer": -0.415}, "r2SCAN": {"vacuum_step_hafnia_less_silica_eV": -1.137, "slab_gap_eV": 3.572, "highest_filled_state_shares": {"Si": 0.04, "O": 0.94, "Hf": 0.0, "Dy": 0.0, "Ca": 0.02}, "lowest_empty_state_shares": {"Si": 0.0, "O": 0.47, "Hf": 0.53, "Dy": 0.0, "Ca": 0.0}, "threshold_shift_V": -1.005, "largest_force_left_eV_per_angstrom": 0.082, "dopants": {"Ca": {"effective_coordination_number": 5.1, "oxygen_bond_angstrom": 2.352, "share_of_its_oxygens_on_Si": 0.5, "share_of_its_oxygens_on_Hf": 0.61}, "Dy": {"effective_coordination_number": 5.9, "oxygen_bond_angstrom": 2.286, "share_of_its_oxygens_on_Si": 0.44, "share_of_its_oxygens_on_Hf": 0.72}}, "Si_O_Si_bridges": 41, "oxygens_on_one_Si": 14, "O_O_bonds": 0}, "structure_from_the_learned_potentials": {"cell_angstrom": [10.5, 10.5, 29.0], "elements": "Si Si O O O Si O Si Si O O Si O O Si O O O O O O Si O O Si Si Si Si O O O Si O O O O Si O Si O O O O O Si O O O Si O O Si O Si O O Si O O O Si O Si O O O O O Si O Si O Hf O Hf O O O O O O O O O Hf Hf Hf Hf O O O O O O O Hf Hf Hf O O O O O Hf Hf O O O O Hf O Hf O O O Hf O Hf Hf O Hf O O Hf O O O O Hf Hf Hf O Hf O O O O O Hf O Hf O O O Dy Ca Dy Ca Ca O O O O O Ca O O O O O Dy Dy", "tags": "110100111011100001001011010000100110001000000011011111000101111100111011111111111121212121222112112221222221222212122122121212212121112121111222111111111111111111", "positions_angstrom": [[9.465, 6.13, 11.888], [5.758, 7.533, 9.575], [6.332, 1.3, 5.243], [3.914, 9.736, 19.204], [5.314, 8.679, 8.45], [4.929, 1.329, 6.096], [3.136, 2.372, 10.163], [7.793, 4.035, 10.609], [3.105, 10.19, 13.717], [9.841, 3.925, 6.97], [8.621, 6.413, 13.228], [7.618, 2.027, 12.722], [1.218, 3.499, 11.566], [1.359, 10.039, 5.489], [8.41, 9.022, 7.437], [3.289, 8.158, 5.67], [5.456, 6.79, 6.466], [9.167, 4.663, 11.272], [3.045, 9.826, 7.682], [9.927, 9.384, 7.008], [4.472, 6.676, 10.077], [8.284, 3.799, 7.431], [1.333, 0.956, 10.666], [0.474, 10.206, 13.257], [10.483, 0.13, 6.134], [9.378, 10.08, 13.156], [7.74, 1.018, 6.017], [6.879, 6.454, 7.16], [4.402, 2.863, 6.176], [0.426, 1.409, 7.005], [7.751, 2.479, 11.184], [3.821, 6.833, 6.449], [3.861, 0.31, 5.406], [2.499, 8.717, 13.863], [3.005, 5.19, 12.652], [8.003, 7.577, 6.832], [0.567, 2.962, 7.396], [3.082, 6.84, 7.927], [1.484, 2.555, 10.24], [7.867, 2.301, 7.004], [8.279, 9.181, 9.029], [9.19, 0.723, 5.263], [6.716, 6.516, 8.78], [3.444, 5.372, 5.822], [4.472, 10.071, 8.456], [1.948, 3.514, 6.822], [5.15, 1.953, 14.969], [4.035, 10.39, 9.987], [2.856, 9.693, 6.052], [9.006, 1.224, 13.13], [6.546, 4.846, 11.124], [3.459, 5.81, 9.127], [6.632, 8.191, 10.776], [3.146, 10.308, 17.873], [8.104, 3.951, 9.023], [0.556, 2.949, 9.014], [3.469, 4.04, 6.772], [2.372, 0.695, 14.764], [7.447, 10.14, 6.799], [8.681, 9.543, 11.778], [5.78, 0.573, 14.342], [3.217, 0.553, 12.34], [1.797, 5.082, 11.62], [0.608, 6.066, 12.149], [3.98, 4.497, 8.277], [5.157, 0.792, 7.63], [2.217, 5.374, 10.072], [6.476, 0.872, 12.924], [3.007, 0.835, 10.772], [7.414, 4.981, 6.736], [8.234, 8.561, 10.565], [9.174, 7.251, 10.719], [7.592, 7.803, 18.94], [9.319, 8.236, 19.953], [7.69, 4.305, 19.434], [5.254, 1.512, 19.015], [0.901, 10.329, 19.591], [0.943, 2.973, 15.478], [1.033, 6.992, 15.409], [2.305, 7.907, 20.116], [6.749, 5.923, 18.692], [9.691, 3.097, 20.085], [2.416, 9.565, 23.749], [7.144, 7.952, 16.896], [2.414, 2.881, 22.223], [4.236, 3.244, 19.199], [5.914, 8.13, 22.229], [1.109, 5.449, 16.713], [4.164, 6.727, 21.743], [5.942, 3.599, 20.179], [9.416, 9.561, 23.754], [7.664, 9.249, 21.936], [2.414, 1.505, 23.696], [7.107, 9.843, 18.748], [4.835, 3.4, 17.215], [4.166, 0.216, 23.32], [0.56, 8.526, 18.888], [9.787, 2.988, 16.679], [2.415, 6.755, 23.698], [0.664, 9.248, 21.933], [0.667, 6.728, 21.742], [8.402, 1.969, 15.711], [0.664, 3.998, 21.93], [5.914, 2.882, 22.223], [7.666, 0.214, 23.322], [2.412, 4.314, 23.75], [7.663, 6.729, 21.742], [3.911, 5.31, 18.986], [4.163, 1.478, 21.739], [7.665, 5.465, 23.322], [0.667, 1.477, 21.738], [9.415, 2.881, 22.223], [9.206, 5.611, 19.657], [5.916, 4.31, 23.752], [4.251, 10.313, 16.703], [4.164, 5.465, 23.324], [7.666, 1.477, 21.739], [5.41, 8.738, 16.119], [0.665, 5.464, 23.321], [9.415, 6.752, 23.696], [0.783, 1.713, 19.358], [4.165, 3.999, 21.935], [1.039, 6.401, 18.475], [9.415, 8.131, 22.227], [5.861, 8.125, 20.123], [4.168, 9.251, 21.932], [9.415, 1.501, 23.692], [2.959, 4.996, 15.928], [2.416, 8.131, 22.226], [5.636, 10.426, 19.903], [0.666, 0.216, 23.319], [6.609, 4.984, 15.55], [4.043, 7.238, 19.547], [10.111, 1.354, 17.774], [5.914, 9.559, 23.757], [9.895, 8.611, 17.231], [9.415, 4.312, 23.75], [4.89, 7.142, 15.015], [6.722, 3.078, 15.849], [7.822, 3.42, 17.69], [0.46, 4.918, 19.849], [5.916, 1.499, 23.69], [7.665, 3.999, 21.933], [5.912, 6.75, 23.698], [5.035, 5.644, 16.909], [6.553, 5.377, 13.209], [2.902, 6.604, 14.243], [8.419, 10.373, 16.853], [8.766, 6.952, 15.442], [2.338, 3.037, 20.109], [6.652, 10.294, 15.449], [4.488, 7.652, 17.638], [9.096, 9.27, 14.556], [4.672, 9.901, 14.097], [0.749, 1.922, 13.383], [2.606, 1.4, 17.998], [0.792, 3.823, 18.141], [9.728, 5.038, 16.28], [1.952, 9.311, 17.387], [7.262, 3.236, 13.732], [0.797, 9.189, 15.385], [3.086, 2.443, 16.009]]}, "structure_after_r2SCAN": {"cell_angstrom": [10.5, 10.5, 29.0], "elements": "Si Si O O O Si O Si Si O O Si O O Si O O O O O O Si O O Si Si Si Si O O O Si O O O O Si O Si O O O O O Si O O O Si O O Si O Si O O Si O O O Si O Si O O O O O Si O Si O Hf O Hf O O O O O O O O O Hf Hf Hf Hf O O O O O O O Hf Hf Hf O O O O O Hf Hf O O O O Hf O Hf O O O Hf O Hf Hf O Hf O O Hf O O O O Hf Hf Hf O Hf O O O O O Hf O Hf O O O Dy Ca Dy Ca Ca O O O O O Ca O O O O O Dy Dy", "tags": "110100111011100001001011010000100110001000000011011111000101111100111011111111111121212121222112112221222221222212122122121212212121112121111222111111111111111111", "positions_angstrom": [[9.459, 6.14, 11.854], [5.752, 7.527, 9.572], [6.332, 1.3, 5.243], [3.922, 9.82, 19.07], [5.314, 8.679, 8.45], [4.929, 1.329, 6.096], [3.144, 2.41, 10.145], [7.781, 4.06, 10.594], [3.078, 10.256, 13.669], [9.841, 3.925, 6.97], [8.61, 6.45, 13.178], [7.58, 2.063, 12.653], [1.205, 3.499, 11.54], [1.359, 10.039, 5.489], [8.41, 9.022, 7.437], [3.289, 8.158, 5.67], [5.456, 6.79, 6.466], [9.162, 4.666, 11.26], [3.045, 9.826, 7.682], [9.927, 9.384, 7.008], [4.463, 6.672, 10.072], [8.284, 3.799, 7.431], [1.358, 0.95, 10.608], [0.448, 10.264, 13.186], [10.483, 0.13, 6.134], [9.353, 10.129, 13.104], [7.74, 1.018, 6.017], [6.879, 6.454, 7.16], [4.402, 2.863, 6.176], [0.426, 1.409, 7.005], [7.725, 2.498, 11.119], [3.821, 6.833, 6.449], [3.861, 0.31, 5.406], [2.479, 8.781, 13.788], [3.002, 5.193, 12.586], [8.003, 7.577, 6.832], [0.567, 2.962, 7.396], [3.082, 6.84, 7.927], [1.492, 2.555, 10.223], [7.867, 2.301, 7.004], [8.279, 9.181, 9.029], [9.19, 0.723, 5.263], [6.716, 6.516, 8.78], [3.444, 5.372, 5.822], [4.472, 10.071, 8.456], [1.948, 3.514, 6.822], [5.11, 2.029, 14.861], [4.039, 10.399, 9.982], [2.856, 9.693, 6.052], [8.966, 1.263, 13.064], [6.544, 4.89, 11.098], [3.452, 5.808, 9.12], [6.622, 8.182, 10.776], [3.14, 10.363, 17.736], [8.104, 3.951, 9.023], [0.556, 2.949, 9.014], [3.469, 4.04, 6.772], [2.338, 0.752, 14.715], [7.447, 10.14, 6.799], [8.655, 9.56, 11.747], [5.741, 0.649, 14.253], [3.223, 0.646, 12.317], [1.78, 5.08, 11.58], [0.602, 6.073, 12.111], [3.98, 4.497, 8.277], [5.157, 0.792, 7.63], [2.187, 5.379, 10.031], [6.427, 0.919, 12.826], [3.027, 0.872, 10.745], [7.414, 4.981, 6.736], [8.22, 8.558, 10.553], [9.17, 7.256, 10.684], [7.642, 7.899, 18.786], [9.356, 8.32, 19.842], [7.725, 4.413, 19.308], [5.282, 1.595, 18.872], [0.953, 10.39, 19.429], [0.952, 3.106, 15.357], [1.023, 7.044, 15.281], [2.347, 7.977, 19.97], [6.789, 6.02, 18.554], [9.718, 3.165, 19.933], [2.456, 9.645, 23.59], [7.125, 8.029, 16.75], [2.454, 2.961, 22.065], [4.276, 3.331, 19.065], [5.953, 8.21, 22.07], [1.124, 5.493, 16.577], [4.204, 6.806, 21.584], [5.984, 3.679, 20.025], [9.455, 9.641, 23.595], [7.704, 9.328, 21.778], [2.453, 1.585, 23.537], [7.15, 9.926, 18.615], [4.856, 3.483, 17.083], [4.206, 0.296, 23.162], [0.592, 8.567, 18.779], [9.784, 3.07, 16.569], [2.454, 6.835, 23.54], [0.704, 9.328, 21.774], [0.707, 6.808, 21.583], [8.413, 2.053, 15.592], [0.704, 4.078, 21.772], [5.954, 2.962, 22.065], [7.705, 0.294, 23.163], [2.452, 4.393, 23.591], [7.702, 6.808, 21.584], [3.97, 5.387, 18.858], [4.203, 1.557, 21.581], [7.705, 5.545, 23.163], [0.707, 1.556, 21.579], [9.454, 2.961, 22.064], [9.267, 5.691, 19.514], [5.956, 4.39, 23.594], [4.252, 10.371, 16.577], [4.204, 5.545, 23.165], [7.706, 1.557, 21.58], [5.408, 8.797, 15.972], [0.705, 5.544, 23.162], [9.455, 6.832, 23.537], [0.809, 1.77, 19.213], [4.205, 4.079, 21.776], [1.098, 6.453, 18.34], [9.454, 8.211, 22.069], [5.9, 8.208, 19.959], [4.207, 9.331, 21.773], [9.454, 1.581, 23.533], [2.992, 5.089, 15.81], [2.455, 8.211, 22.067], [5.655, 10.507, 19.747], [0.705, 0.296, 23.161], [6.648, 5.048, 15.458], [4.086, 7.315, 19.398], [10.13, 1.416, 17.633], [5.954, 9.639, 23.599], [9.864, 8.618, 17.151], [9.455, 4.391, 23.592], [4.911, 7.18, 14.865], [6.719, 3.147, 15.752], [7.845, 3.509, 17.574], [0.511, 4.977, 19.704], [5.955, 1.579, 23.532], [7.705, 4.079, 21.775], [5.952, 6.83, 23.54], [5.052, 5.727, 16.774], [6.508, 5.481, 13.16], [2.901, 6.66, 14.13], [8.432, 10.446, 16.72], [8.762, 7.001, 15.38], [2.363, 3.13, 19.956], [6.636, 10.4, 15.356], [4.479, 7.738, 17.484], [9.08, 9.337, 14.512], [4.651, 9.955, 14.022], [0.707, 1.979, 13.35], [2.608, 1.455, 17.854], [0.83, 3.878, 17.992], [9.729, 5.112, 16.187], [1.952, 9.354, 17.252], [7.215, 3.284, 13.641], [0.778, 9.225, 15.299], [3.083, 2.521, 15.909]]}, "notes_on_the_results": {"known_limit": "Where our DFT code holds a lanthanide's 4f shell in the core, it uses pslibrary's PAW files with an added f projector. That projector was set by agreement with VASP, so a repeat in VASP isn't wholly independent. "}, "run_times": ["melt and quench of 2 cells with the learned potential PET-MAD, 64 runs (162 atoms): 2,986 to 5,353 s each on 4 vCPUs (AMD EPYC, Intel Xeon).", "r²SCAN relaxation in our DFT code, 128 runs (162 atoms): 137 to 1,012 s each on 16 vCPUs (AMD EPYC, Intel Xeon).", "HSE06 single point in our DFT code, 4 runs (162 atoms): 480 to 729 s each on 16 vCPUs (AMD EPYC)."]}